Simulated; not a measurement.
{"formula": "La3Mg2Al7", "space_group": "R-3m", "property": "electric field gradients and quadrupole couplings", "method": {"name": "r²SCAN", "program": "dft", "known_error": "In our tests on 74 crystals, 83 quadrupole couplings of various elements lay typically 10% from the measured ones, and within 25% four times in five, though small ones can be far off."}, "notes": ["The gradients are for atoms at rest. Vzz is the tensor's principal value of largest size. A coupling is the size of eQVzz/h, for the isotope's tabulated quadrupole moment Q (Stone, IAEA, INDC(NDS)-0833, 2021). A site's number counts its element's sites in the structure's order."], "caution": "Some of these results are doubtful; see the notes after them.", "values": {"sites": {"La1": {"Vzz_1e21_V_per_m2": -1.3, "asymmetry": 0.0, "isotope": "139La", "quadrupole_coupling_size_MHz": 6.46, "highest_NQR_line_MHz": 1.38}, "La2": {"Vzz_1e21_V_per_m2": -0.49, "asymmetry": 0.0, "isotope": "139La", "quadrupole_coupling_size_MHz": 2.44, "highest_NQR_line_MHz": 0.524}, "Mg": {"Vzz_1e21_V_per_m2": -0.56, "asymmetry": 0.0, "isotope": "25Mg", "quadrupole_coupling_size_MHz": 2.69, "highest_NQR_line_MHz": 0.806}, "Al1": {"Vzz_1e21_V_per_m2": 1.41, "asymmetry": 0.0, "Vzz_axis": "along c", "isotope": "27Al", "quadrupole_coupling_size_MHz": 5.0, "highest_NQR_line_MHz": 1.5}, "Al2": {"Vzz_1e21_V_per_m2": 0.95, "asymmetry": 0.23, "Vzz_axis": "at 36° to its shortest bond (to Al)", "isotope": "27Al", "quadrupole_coupling_size_MHz": 3.36, "highest_NQR_line_MHz": 0.997}}}, "structure": {"cell": {"a": 5.774, "c": 27.456}, "sites": [["La", "3a", 0, 0, 0], ["La", "6c", 0, 0, 0.141], ["Mg", "6c", 0, 0, 0.3347], ["Al", "3b", 0, 0, 0.5], ["Al", "18h", 0.1644, 0.8356, 0.2485]], "relaxed_in": "r²SCAN", "starting_structure": "a calculated one from the Alexandria database"}, "ground_state": {"method": "r²SCAN", "program": "dft", "energy_above_hull_meV_per_atom": 13, "magnetic_order": "none"}, "notes_on_the_results": {"notes": ["By Löwdin's projections, Al1's p orbital along the axis of Vzz holds 0.63 electrons, and the two across it 0.78 each on average; Al2's p orbital along the axis of Vzz holds 0.72 electrons, and the two across it 0.86 each on average. These counts move charge from anions to cations, so they compare only between sites with like neighbours, and to about 0.03 electron. In our tests an imbalance of under 0.2 electron followed the gradient poorly.", "At La1, La2 and Mg, a coarser mesh of k-points may change the gradient by up to a quarter, or by 0.04 × 10²¹ V/m² where it is small."]}, "run_times": {"this_property": ["r²SCAN single point with electric field gradients (12 atoms, 864 k-points): 11 s on 16 vCPUs (AMD EPYC).", "r²SCAN single point with electric field gradients (12 atoms, 392 k-points): 16 s on 4 vCPUs (AMD EPYC).", "r²SCAN single point (12 atoms, 392 k-points): 20 s on 4 vCPUs (AMD EPYC).", "Together these used 5.3 vCPU-minutes."]}}